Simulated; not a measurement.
{"material": "Hf0.75Zr0.25O2 with uncompensated vacancies on 1.56% of the O sites, stress-free", "series": ["Hf0.75Zr0.25O2 with n uncompensated anion vacancies, in a cell of 32 formula units, stress-free: the number n changes", "Fluorite oxides with 1 uncompensated anion vacancy, in a cell of 32 formula units, stress-free: the host changes"], "method": "Plane-wave PAW DFT in our DFT code, with static nuclei, in a neutral periodic cell of 32 formula units, Hf24Zr8O63. Structures were searched with the learned potential PET-MAD, which also proposed the steps, and relaxed on r²SCAN+rVV10's forces at the k-point (¼, ¼, ¼). Values in r²SCAN, PBEsol and LDA are each relaxed again in that functional, on its own lattice, and HSE06's are single points on the r²SCAN+rVV10 structures. Energies, gaps and charges are taken on four k-points that include Γ, after a search for lower electronic states, which also tries spin in the main method, and in the others if the gap is narrow. A gap is between the last filled and the first empty level there, a defect's included. The smooth cutoff is centred at 570 eV, or 510 eV in HSE06. The cell's edges are free and its angles held. The polar phase's long axis is a, its polar and spacer layers alternate along b, and its polar axis is c. Space groups are those of the pure oxides. The starting state was tested for a plateau by relaxing its atoms further, towards 0.001 eV/Å, and then its cell if they moved, and any fall of over 0.5 meV per formula unit was kept. The reversed states and any minimum on a route weren't tested so. The cations are in one fixed quasi-random arrangement. Coordinations are Hoppe's effective ones, with their weighted bond lengths. The dopants' and vacancies' sites aren't searched again in the reversed state, so it can differ in energy. Uniform reversal is a climbing elastic band on which the rows of anions along c are held in step, as is the ions' net shift along a and b. The atoms are otherwise free. A barrier is its top over the starting state. That top wasn't tested for a second unstable direction, so a lower way may lie beside it. The polarisation is half the charge that a reversal moves along c, by Berry phases. Those phases, and the images' and the reversed state's energies, are at (¼, ¼, ¼). The steepest slope is the field along c at which the band's own path would run downhill throughout. Nothing is relaxed in a field, so it only estimates the intrinsic coercive field. Real films switch by nuclei and moving walls, at lower fields. The free path holds no atoms, and its barrier depends on the cell's size. It was searched with PET-MAD, on which its way between the saddles rests. The other methods have only the saddle that is highest in the main one. PET-MAD would relax an uncompensated vacancy as a charged one, so it searched with those filled, and DFT refined the summits with them empty. So a path that begins at such a vacancy wasn't looked for.", "known_errors": ["The checks against measurements give mean differences, for r²SCAN+rVV10 unless another method is named. Our marks were set beforehand. A value's is in brackets, and changes between compositions or stresses have to be within 50% of their size, with 80% going the right way.", "The polarisation by the tetragonal route, against spontaneous ones inferred from Y-doped HfO2 films: 12% off on 3 values (mark 20%). This met our marks.", "That polarisation, against √3 times the remanent one of (111) HfO2 films with Ce, Y or Zr: 2.1 times as large on 5 values (mark 20%); the changes are 46% off; 2 of 2 go the right way. This missed our marks. A remanent value counts only the part of a film that is polar and switches.", "The steepest slope of a uniform reversal's energy against its polarisation, on the route where it's least, against the coercive fields along c of (111) HfO2 films with Ce, Y or Zr: 7.7 times as large on 5 values (mark 50%). This missed our marks. Films switch by nuclei and moving walls.", "Barriers have no measured values. Other dopants weren't checked, nor the effects of vacancies or strain.", "VASP's r²SCAN+rVV10 differs by 4% on 22 barriers (of 74 meV per formula unit on average).", "In undoped crystals, on 24 barriers (of 106 meV per formula unit on average), the differences from the RPA are 5% for r²SCAN+rVV10, 7% for r²SCAN, 5% for PBEsol, 9% for LDA and 12% for HSE06.", "The free path is searched twice, the second time harder, and the lower sound one is kept. ", "Our DFT code warns that the Berry phases' mesh is coarse, but 2×2×4 k-points changed 15 polarisations by 0.3% at most.", "Another quasi-random arrangement of the dopants changed 48 uniform barriers by 11% on average, and 37 meV per formula unit at most."], "starting_state": {"r²SCAN+rVV10": {"a_b_c_A": [5.241, 5.029, 5.045], "volume_per_cation_site_A3": 33.24, "by_element": {"Hf": {"coordination": 6.7, "bond_A": 2.131, "bader_charge_e": 2.73}, "Zr": {"coordination": 6.4, "bond_A": 2.144, "bader_charge_e": 2.56}, "O": {"coordination": 3.4, "bond_A": 2.132, "bader_charge_e": -1.36}}, "mean_anion_shifts_from_fluorite_A": {"tetragonal_along_a": 0.358, "polar_along_c": 0.294, "antipolar_along_c": 0.292}}, "gap_eV": {"r²SCAN+rVV10": 1.78, "HSE06": 2.44}}, "uniform_reversal": {"by the tetragonal structure": {"motion": "The threefold oxygens go back through their fluorite sites, and the same layers end polar.", "barrier_meV_per_formula_unit": {"r²SCAN+rVV10": 71.7, "r²SCAN": 70.7, "PBEsol": 68.2, "LDA": 66.2, "HSE06": 67.6}, "polarisation_uC_per_cm2": {"r²SCAN+rVV10": 54.6, "r²SCAN": 52.6, "PBEsol": 55.1, "LDA": 57.6}, "steepest_slope_as_a_field_there_and_back_MV_per_cm": {"r²SCAN+rVV10": [16.5, 16.5], "r²SCAN": [15.6, 16.2], "PBEsol": [15.7, 15.7], "LDA": [16.5, 16.8]}, "reversed_state's_energy_meV_per_formula_unit": {"r²SCAN+rVV10": 1.0, "r²SCAN": 1.2, "PBEsol": 0.8, "LDA": 0.8}, "r²SCAN+rVV10": {"tetragonal_minimum": "yes", "anions'_mean_travel_against_the_cations_A": 0.589, "effective_charge_of_an_anion_over_that_travel_e": -1.95, "images": {"charge_switched_uC_per_cm2": [0.0, 6.7, 13.8, 21.2, 28.3, 34.7, 54.7, 66.9, 75.5, 86.4, 95.4, 102.6, 109.3], "energy_meV_per_formula_unit": [0.0, 7.6, 28.7, 53.1, 67.7, 71.2, 64.2, 68.2, 71.7, 59.0, 30.7, 8.9, 1.0], "largest_force_left_eV_per_A": 0.07}}, "top": {"r²SCAN+rVV10": {"a_b_c_A": [5.202, 5.058, 5.062], "volume_per_cation_site_A3": 33.29, "by_element": {"Hf": {"coordination": 6.3, "bond_A": 2.123, "bader_charge_e": 2.73}, "Zr": {"coordination": 6.2, "bond_A": 2.147, "bader_charge_e": 2.56}, "O": {"coordination": 3.2, "bond_A": 2.129, "bader_charge_e": -1.37}}, "mean_anion_shifts_from_fluorite_A": {"tetragonal_along_a": 0.291, "polar_along_c": -0.103, "antipolar_along_c": -0.067}}, "gap_eV": {"r²SCAN+rVV10": 1.68, "HSE06": 2.35}}}, "with the layers changing roles": {"motion": "The spacer layers turn polar as the polar ones turn into spacers. Halfway is the Pbcn structure, or the tetragonal one where the antipolar shift vanishes.", "barrier_meV_per_formula_unit": {"r²SCAN+rVV10": 105.8, "r²SCAN": 78.7, "PBEsol": 105.4, "HSE06": 64.0}, "HSE06_along_the_band": {"about": "The r²SCAN+rVV10 top is image 8, where the start is 0. HSE06 was run on each inner image whose r²SCAN+rVV10 energy over the start is positive and exceeds 80% of HSE06's at that top, and its highest counts as its top. Its own path wasn't relaxed.", "energy_by_image_meV_per_formula_unit": {"2": 36.2, "3": 56.1, "4": 51.0, "5": 39.0, "6": 32.6, "7": 46.8, "8": 62.1, "9": 64.0, "10": 40.5}}, "another_way": "In r²SCAN+rVV10 this band keeps an antipolar shift halfway, as the Pbcn structure does. A second band to the same state, begun by the tetragonal structure, has a barrier of 71.6 meV per formula unit. So this route's other values aren't for the lowest way to that state.", "polarisation_uC_per_cm2": {"r²SCAN+rVV10": 54.3, "r²SCAN": 52.2, "PBEsol": 54.8, "LDA": 57.3}, "steepest_slope_as_a_field_there_and_back_MV_per_cm": {"r²SCAN+rVV10": [17.5, 16.6], "r²SCAN": [14.2, 13.8], "PBEsol": [17.3, 16.4]}, "reversed_state's_energy_meV_per_formula_unit": {"r²SCAN+rVV10": 7.8, "r²SCAN": 8.1, "PBEsol": 7.5, "LDA": 6.6}, "no_field": "In LDA the band takes another way, or is too irregular for one.", "antipolar_shift_near_halfway_A": {"r²SCAN+rVV10": 0.37, "r²SCAN": 0.37, "PBEsol": 0.36, "LDA": 0.0}, "r²SCAN+rVV10": {"anions'_mean_travel_against_the_cations_A": 0.577, "effective_charge_of_an_anion_over_that_travel_e": -1.98, "images": {"charge_switched_uC_per_cm2": [0.0, 9.9, 22.3, 34.0, 43.3, 49.3, 54.3, 57.9, 63.9, 74.3, 86.3, 99.0, 108.5], "energy_meV_per_formula_unit": [0.0, 14.2, 56.1, 90.5, 99.2, 97.2, 96.1, 101.5, 106.0, 94.2, 57.3, 19.6, 7.8], "largest_force_left_eV_per_A": 0.08}}, "top": {"r²SCAN+rVV10": {"a_b_c_A": [5.51, 5.01, 5.125], "volume_per_cation_site_A3": 35.37, "by_element": {"Hf": {"coordination": 5.8, "bond_A": 2.083, "bader_charge_e": 2.74}, "Zr": {"coordination": 5.4, "bond_A": 2.101, "bader_charge_e": 2.55}, "O": {"coordination": 2.9, "bond_A": 2.087, "bader_charge_e": -1.37}}, "mean_anion_shifts_from_fluorite_A": {"tetragonal_along_a": 0.476, "polar_along_c": -0.055, "antipolar_along_c": 0.3}}, "gap_eV": {"r²SCAN+rVV10": 1.75, "HSE06": 2.43}}}, "across the cation planes": {"motion": "The threefold oxygens go on through a plane of cations, by the Pbcm structure. That moves charge the opposite way to the other two routes.", "barrier_meV_per_formula_unit": {"r²SCAN+rVV10": 149.4, "r²SCAN": 164.8, "PBEsol": 150.8, "LDA": 143.8, "HSE06": 183.5}, "polarisation_uC_per_cm2": {"r²SCAN+rVV10": 66.9, "r²SCAN": 68.4, "PBEsol": 66.6, "LDA": 66.2}, "steepest_slope_as_a_field_there_and_back_MV_per_cm": {"r²SCAN+rVV10": [16.2, 16.1], "r²SCAN": [17.1, 17.1], "PBEsol": [16.9, 17.2], "LDA": [17.5, 17.6]}, "reversed_state's_energy_meV_per_formula_unit": {"r²SCAN+rVV10": 1.9, "r²SCAN": 2.0, "PBEsol": 1.4, "LDA": 1.5}, "r²SCAN+rVV10": {"anions'_mean_travel_against_the_cations_A": 0.691, "effective_charge_of_an_anion_over_that_travel_e": -2.04, "images": {"charge_switched_uC_per_cm2": [0.0, 6.7, 15.1, 25.8, 38.7, 52.6, 67.2, 81.3, 95.2, 108.0, 118.7, 127.1, 133.8], "energy_meV_per_formula_unit": [0.0, 7.2, 28.6, 63.8, 104.2, 136.8, 149.3, 137.4, 105.4, 65.2, 30.5, 9.0, 1.9], "largest_force_left_eV_per_A": 0.07}}, "top": {"r²SCAN+rVV10": {"a_b_c_A": [5.274, 4.995, 4.901], "volume_per_cation_site_A3": 32.27, "by_element": {"Hf": {"coordination": 6.1, "bond_A": 2.113, "bader_charge_e": 2.71}, "Zr": {"coordination": 6.0, "bond_A": 2.133, "bader_charge_e": 2.56}, "O": {"coordination": 3.1, "bond_A": 2.105, "bader_charge_e": -1.36}}, "mean_anion_shifts_from_fluorite_A": {"tetragonal_along_a": 0.38, "polar_along_c": 0.623, "antipolar_along_c": 0.623}}, "gap_eV": {"r²SCAN+rVV10": 2.27, "HSE06": 2.91}}}}, "easiest_uniform_route": {"r²SCAN+rVV10": "with the layers changing roles or by the tetragonal structure (within 2 meV)", "note": "r²SCAN+rVV10 counts the second band with the layers changing roles. The other methods have only the first bands."}, "lowest_free_path_found": {"search": "PET-MAD relaxed 14 paths, towards 3 reversed states. The one that was kept, by its r²SCAN+rVV10 top, began as the route across the cation planes, taken by single rows of oxygen. It has 6 high summits in PET-MAD, of which r²SCAN+rVV10 refined 3. No path began from the second, lower band with the layers changing roles, which might have led to a lower one.", "barrier_meV_per_formula_unit": {"r²SCAN+rVV10": 57.7, "r²SCAN": 63.1, "PBEsol": 56.5, "LDA": 55.5, "HSE06": 69.0}, "PET-MAD": {"deepest_well_on_the_way_under_both_polar_states_meV_per_formula_unit": 14}, "r²SCAN+rVV10": {"barrier_eV_per_cell": 1.85, "barrier_over_the_lowest_uniform_one": 0.81, "rows_of_oxygen_at_the_top": {"under a fifth of the way": 0, "on their way": 4, "over four fifths of the way": 4}}, "top": {"r²SCAN+rVV10": {"a_b_c_A": [5.235, 5.001, 5.027], "volume_per_cation_site_A3": 32.9, "by_element": {"Hf": {"coordination": 6.6, "bond_A": 2.129, "bader_charge_e": 2.71}, "Zr": {"coordination": 6.3, "bond_A": 2.14, "bader_charge_e": 2.57}, "O": {"coordination": 3.4, "bond_A": 2.128, "bader_charge_e": -1.36}}, "mean_anion_shifts_from_fluorite_A": {"tetragonal_along_a": 0.332, "polar_along_c": 0.812, "antipolar_along_c": 0.809}}, "gap_eV": {"r²SCAN+rVV10": 1.99, "HSE06": 2.63}}}, "changes": {"from": "Hf0.75Zr0.25O2, stress-free", "the barrier to uniform reversal by the tetragonal structure, in meV per formula unit": {"r²SCAN+rVV10": -1.7, "r²SCAN": -1.8, "PBEsol": -0.9, "LDA": -1.1, "HSE06": -2.1, "methods_agree_on_the_sign": "too close to tell"}, "the barrier to uniform reversal with the layers changing roles, in meV per formula unit": {"r²SCAN+rVV10": 11.2, "r²SCAN": 11.8, "PBEsol": 12.4, "HSE06": 11.1, "methods_agree_on_the_sign": "yes among these, but there is no value in LDA"}, "the barrier to uniform reversal across the cation planes, in meV per formula unit": {"r²SCAN+rVV10": -8.4, "r²SCAN": -6.8, "PBEsol": -10.5, "LDA": -13.3, "HSE06": -7.2, "methods_agree_on_the_sign": "yes"}, "the barrier on the lowest free path found, in meV per formula unit": {"r²SCAN+rVV10": -1.0, "r²SCAN": -0.2, "PBEsol": -1.6, "LDA": -2.2, "HSE06": -0.5, "methods_agree_on_the_sign": "too close to tell"}, "the polarisation that reverses by the tetragonal structure, in μC/cm²": {"r²SCAN+rVV10": 0.8, "r²SCAN": 0.5, "PBEsol": 0.7, "LDA": 0.9, "methods_agree_on_the_sign": "yes"}, "the polarisation that reverses across the cation planes, in μC/cm²": {"r²SCAN+rVV10": -0.9, "r²SCAN": -0.5, "PBEsol": -0.7, "LDA": -0.9, "methods_agree_on_the_sign": "yes"}}, "r²SCAN+rVV10_structure_at_the_top_by_the_tetragonal_structure": {"cell_A": [[10.403, 0.0, 0.0], [0.0, 10.116, 0.0], [0.0, 0.0, 10.124]], "fractional_positions": {"Hf": "0.9975 0.0008 0.0245; 0.9947 0.0037 0.5270; 0.0065 0.2458 0.7746; 0.9953 0.5019 0.5261; 0.0011 0.7506 0.2769; 0.2571 0.0023 0.7773; 0.2479 0.2499 0.0254; 0.2455 0.2483 0.5262; 0.2570 0.5042 0.7767; 0.2447 0.7481 0.5252; 0.4950 0.0011 0.0276; 0.5051 0.2493 0.2766; 0.5052 0.2474 0.7770; 0.4955 0.5018 0.0277; 0.4929 0.5024 0.5265; 0.5055 0.7465 0.2773; 0.5056 0.7468 0.7778; 0.7562 0.0022 0.2776; 0.7533 0.0015 0.7772; 0.7450 0.2447 0.0256; 0.7436 0.2475 0.5272; 0.7535 0.5003 0.7751; 0.7465 0.7478 0.0255; 0.7441 0.7478 0.5273", "Zr": "0.0055 0.2499 0.2753; 0.9959 0.4987 0.0206; 0.0036 0.7502 0.7756; 0.2543 0.0019 0.2759; 0.2499 0.5042 0.2710; 0.2430 0.7444 0.0304; 0.4948 0.0011 0.5253; 0.7567 0.4993 0.2749", "O": "0.1485 0.1214 0.1457; 0.1014 0.1172 0.3977; 0.1476 0.1169 0.6479; 0.1031 0.1203 0.8983; 0.0997 0.3760 0.1411; 0.1594 0.3625 0.3858; 0.0901 0.3616 0.6326; 0.1566 0.3678 0.8859; 0.0995 0.6144 0.3890; 0.1474 0.6156 0.6456; 0.1041 0.6232 0.9022; 0.0917 0.8597 0.1333; 0.1561 0.8630 0.3840; 0.0902 0.8622 0.6315; 0.1565 0.8690 0.8847; 0.3994 0.1339 0.1464; 0.3520 0.1314 0.3972; 0.3982 0.1330 0.6475; 0.3526 0.1353 0.8969; 0.3464 0.3850 0.1346; 0.4097 0.3833 0.3873; 0.3404 0.3866 0.6361; 0.4084 0.3871 0.8850; 0.3944 0.6323 0.1477; 0.3508 0.6310 0.3983; 0.3969 0.6328 0.6481; 0.3538 0.6338 0.8967; 0.3418 0.8890 0.1311; 0.4068 0.8836 0.3832; 0.3389 0.8868 0.6319; 0.4119 0.8918 0.8783; 0.6490 0.1156 0.1466; 0.6024 0.1182 0.3964; 0.6477 0.1183 0.6487; 0.6025 0.1163 0.8973; 0.5952 0.3647 0.1352; 0.6594 0.3629 0.3844; 0.5908 0.3648 0.6353; 0.6583 0.3615 0.8845; 0.6491 0.6180 0.1468; 0.6010 0.6174 0.3982; 0.6470 0.6183 0.6481; 0.6020 0.6155 0.8974; 0.5911 0.8619 0.1339; 0.6568 0.8643 0.3853; 0.5915 0.8637 0.6357; 0.6588 0.8615 0.8848; 0.8995 0.1259 0.1489; 0.8515 0.1336 0.3987; 0.8965 0.1318 0.6488; 0.8532 0.1285 0.8990; 0.8465 0.3781 0.1347; 0.9097 0.3882 0.3833; 0.8403 0.3878 0.6303; 0.9063 0.3825 0.8796; 0.9060 0.6271 0.1477; 0.8505 0.6344 0.3971; 0.8972 0.6312 0.6471; 0.8509 0.6286 0.8978; 0.8431 0.8798 0.1396; 0.9063 0.8886 0.3871; 0.8416 0.8848 0.6373; 0.9051 0.8831 0.8888"}}, "notes_on_the_results": {"doubts": ["In LDA the band with the layers changing roles settled on another way than in r²SCAN+rVV10, so its top (66.3 meV per formula unit) isn't counted as this route's barrier."]}, "run_times": ["tighter r²SCAN+rVV10 relaxations of the phases in our DFT code, 5 runs (95 atoms): 48 to 196 s each on 8 vCPUs (AMD EPYC, Intel Xeon).", "one route's r²SCAN+rVV10 relaxations and elastic bands in our DFT code, with starts and steps from PET-MAD, 4 runs (95 atoms): 1,462 to 1,866 s each on 8 vCPUs (AMD EPYC).", "a search for paths with PET-MAD, and its r²SCAN+rVV10 saddles in our DFT code, 2 runs (95 atoms): 1,260 to 1,652 s each on 16 vCPUs (AMD EPYC).", "r²SCAN+rVV10 single points in our DFT code, with a search for lower electronic states and Bader charges (95 atoms): 1,801 s on 16 vCPUs (AMD EPYC).", "the phases, bands and saddle relaxed again in r²SCAN, in our DFT code, with steps from PET-MAD (95 atoms): 4,284 s on 8 vCPUs (AMD EPYC).", "tighter r²SCAN relaxations of the phases in our DFT code (95 atoms): 266 s on 8 vCPUs (AMD EPYC).", "r²SCAN single points in our DFT code, with a search for lower electronic states (95 atoms): 592 s on 16 vCPUs (AMD EPYC).", "the phases, bands and saddle relaxed again in PBEsol, in our DFT code, with steps from PET-MAD (95 atoms): 1,477 s on 8 vCPUs (AMD EPYC).", "tighter PBEsol relaxations of the phases in our DFT code (95 atoms): 415 s on 8 vCPUs (Intel Xeon).", "PBEsol single points in our DFT code, with a search for lower electronic states (95 atoms): 124 s on 16 vCPUs (Intel Xeon).", "the phases, bands and saddle relaxed again in LDA, in our DFT code, with steps from PET-MAD (95 atoms): 4,811 s on 8 vCPUs (AMD EPYC).", "tighter LDA relaxations of the phases in our DFT code (95 atoms): 299 s on 8 vCPUs (Intel Xeon).", "LDA single points in our DFT code, with a search for lower electronic states (95 atoms): 121 s on 16 vCPUs (AMD EPYC).", "HSE06 single points in our DFT code, with a search for lower electronic states (95 atoms): 82 s on one H200.", "r²SCAN+rVV10 single points in our DFT code, with a search for lower electronic states and Berry phases (95 atoms): 1,185 s on 16 vCPUs (AMD EPYC).", "r²SCAN single points in our DFT code, with a search for lower electronic states and Berry phases (95 atoms): 1,290 s on 16 vCPUs (AMD EPYC).", "PBEsol single points in our DFT code, with a search for lower electronic states and Berry phases (95 atoms): 324 s on 16 vCPUs (AMD EPYC).", "LDA single points in our DFT code, with a search for lower electronic states and Berry phases (95 atoms): 400 s on 16 vCPUs (AMD EPYC).", "r²SCAN+rVV10 single points in our DFT code, with a search for lower electronic states (95 atoms): 199 s on 16 vCPUs (Intel Xeon).", "HSE06 single points in our DFT code, with a search for lower electronic states (95 atoms): 80 s on one H100."]}